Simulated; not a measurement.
{"material": "amorphous Sn₆₇In₂₄Zn₉ oxide", "nominal_atomic_percent": {"In": 8.6, "O": 64.16, "Sn": 24.01, "Zn": 3.23}, "how_its_cells_were_made": "The learned potential PET-MAD-S 1.6 cooled 6 melts of about 100 atoms (starting temperature 3400 to 3900 K) at 75 to 86 K/ps, with its pressure corrected to DFT's, to 45% of their starting temperature, and then to 300 K in a few ps. VASP, in r²SCAN+rVV10 without spin, then relaxed each glass's atoms and volume at 0 K. Springs kept the hot anions from pairing. So fast a quench leaves more disorder than a real glass has, and the composition may really crystallise or unmix.", "cell": "Number 2 of 6. One cell's values scatter about the glass's.", "atoms_in_the_cell": {"In": 8, "O": 62, "Sn": 23, "Zn": 4}, "structure": {"method": "A learned potential's quench, last relaxed in r²SCAN+rVV10 by our DFT code.", "cubic_cell_side_angstrom": 10.792, "positions_angstrom": {"In": [[4.05, 8.01, 4.59], [3.35, 3.95, 10.5], [8.0, 2.08, 4.28], [2.64, 1.01, 4.43], [4.57, 0.81, 10.4], [1.94, 2.18, 7.41], [0.17, 6.87, 4.02], [6.98, 3.02, 10.66]], "O": [[5.03, 7.43, 8.46], [4.35, 10.19, 1.07], [4.75, 9.28, 6.06], [1.46, 4.82, 3.78], [1.45, 7.34, 1.97], [6.42, 0.72, 4.42], [7.19, 5.95, 6.58], [4.11, 1.76, 3.25], [6.96, 4.04, 3.98], [10.21, 8.65, 8.41], [9.51, 10.43, 1.05], [10.39, 8.16, 5.88], [2.7, 3.03, 5.76], [9.91, 5.1, 10.17], [2.22, 0.27, 6.35], [10.57, 0.56, 9.26], [6.05, 7.19, 4.27], [1.11, 1.9, 3.33], [0.86, 10.08, 3.78], [3.56, 9.82, 3.5], [7.94, 7.12, 8.94], [6.32, 1.32, 1.07], [8.04, 2.49, 8.91], [3.06, 2.04, 0.46], [6.66, 4.95, 9.68], [5.65, 3.89, 6.82], [5.06, 10.08, 9.02], [4.0, 7.45, 2.46], [7.9, 9.23, 4.97], [10.75, 2.98, 7.43], [5.32, 2.5, 9.4], [1.79, 5.49, 7.27], [4.11, 4.91, 4.02], [10.23, 0.12, 6.44], [7.65, 6.57, 2.06], [2.24, 6.96, 4.72], [2.72, 0.77, 8.9], [1.29, 6.35, 9.58], [6.51, 7.64, 0.13], [9.8, 5.71, 7.31], [7.27, 8.81, 7.31], [7.8, 9.99, 9.94], [9.23, 0.55, 3.56], [9.15, 5.83, 4.58], [9.44, 3.23, 3.25], [4.38, 6.08, 6.28], [9.6, 8.35, 3.25], [5.05, 0.93, 6.83], [1.72, 4.66, 1.12], [6.65, 9.61, 2.38], [10.3, 5.45, 2.17], [3.29, 7.87, 10.67], [2.44, 8.7, 7.79], [0.08, 2.12, 0.98], [3.88, 5.22, 8.97], [4.34, 5.11, 1.12], [1.6, 3.27, 9.33], [8.3, 2.77, 6.23], [7.57, 0.6, 7.28], [7.97, 4.33, 1.02], [1.42, 10.38, 0.85], [9.64, 7.66, 0.28]], "Sn": [[9.38, 1.51, 7.67], [1.35, 1.38, 10.37], [8.43, 4.93, 2.9], [2.82, 8.97, 1.57], [0.32, 4.8, 8.5], [7.58, 8.12, 3.29], [5.21, 0.25, 2.75], [3.71, 10.28, 7.52], [9.73, 9.5, 10.11], [6.52, 10.24, 6.04], [6.38, 2.24, 7.63], [5.7, 5.57, 8.03], [2.69, 5.03, 5.56], [0.34, 6.32, 0.55], [6.5, 8.65, 9.18], [8.88, 7.5, 7.22], [9.87, 9.82, 4.74], [3.0, 7.06, 8.82], [5.85, 5.31, 5.06], [8.02, 6.15, 10.71], [0.49, 3.57, 2.45], [2.98, 5.68, 2.52], [0.07, 0.44, 2.3]], "Zn": [[7.59, 10.62, 1.01], [8.77, 4.63, 6.11], [0.71, 9.46, 7.17], [4.91, 6.91, 0.69]]}}, "density": {"method": "The volume that VASP's r²SCAN+rVV10 gave after the learned potential's quench.", "known_error": "It was 4% from the measured density (root mean square) in 45 oxide glasses and dense films.", "g_per_cm3": 6.48}, "thermal_conductivity": {"method": "Calculated by the harmonic theory of Allen and Feldman, in r²SCAN+rVV10 without spin, by our plane-wave PAW DFT code. That relaxed the cell's atoms again at its volume, to 0.003 eV/Å, and found its force constants by perturbation theory, at 500 eV and Γ. They were interpolated to 4×4×4 wavevectors, with the long-ranged forces of the Born charges. A mode's diffusivity sums its couplings to the others by the heat flux, and we gave that sum's delta function a Gaussian's standard deviation of 1.1 meV, which is four spacings of the lower half of the modes. The modes have Bose–Einstein statistics, and the structure is frozen at every temperature. Anharmonicity, the long free paths of sound waves, any electrons' heat and a film's interfaces are left out.", "known_error": "It usually reads low, and it failed its check on films. For about 55 bulk oxide glasses at room temperature, it gave a median 0.8 of the measured value, and 0.65 to 1.1 for eight in ten. About a quarter of those were measured as diffusivities, which we multiplied by our own heat capacities. For 19 oxide and nitride films the median was 0.8 too, but that range was 0.5 to 1.6, and it predicted the changes between one laboratory's films no better than assuming none. In–Zn and In–Ga–Zn oxides read 0.45 to 0.75, and no oxide of Hf or Zr could be checked. Other temperatures are nearly unchecked, and the cold values can be much lower still, as Si₃N₄'s was at 100 K.", "at_300_k_w_per_m_k": 0.791, "along_x_y_and_z_at_300_k_w_per_m_k": [0.774, 0.802, 0.796], "by_temperature_w_per_m_k": {"100 K": 0.434, "150 K": 0.577, "200 K": 0.675, "250 K": 0.743, "300 K": 0.791, "400 K": 0.849, "500 K": 0.881, "600 K": 0.9}}, "dielectric_response": {"method": "Perturbation theory in r²SCAN+rVV10 by our DFT code, on a shifted 2×2×2 mesh, with the ions' part from the harmonic modes at Γ. One soft mode can dominate that part in a cell.", "known_error": "These weren't themselves checked against measurements. In 356 oxide cells both constants were a median 2% above those of a method in VASP, whose static constant erred by about 25% against measured oxides. That one was 1.6 to 1.8 times too high for five of nine films with much La or Zr, and only 0.4 to 0.6 of the four highest measured constants, those of Nb₂O₅, SrTa₂O₆, LaLuO₃ and a bismuth borate.", "electronic_dielectric_constant": 4.28, "static_dielectric_constant": 22.7, "mean_born_charges_e": {"In": 3.33, "O": -2.08, "Sn": 4.08, "Zn": 2.13}}, "run_times": ["r²SCAN+rVV10 relaxation, perturbation theory with a field and Allen–Feldman sums in our DFT code (97 atoms): 681 s on 16 vCPUs (AMD EPYC)."]}